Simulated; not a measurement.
{"formula": "Ba4Cr2WMoO12", "space_group": "R-3m", "property": "dielectric response", "method": {"name": "r²SCAN+U (U = 1 eV on Cr, 3 eV on W and 2.7 eV on Mo) finite displacements for the vibrations and the Born charges, by forces and Berry phases, and HSE06 perturbation theory for the electronic permittivity, at 0 K, in its magnetic order", "program": "dft", "known_error": "In our tests of this method on magnetic insulators in which HSE06 gave a value, most of them with a U, the electronic permittivity was typically 5% from the measured one (12 crystals, whose mean errors reached 10%), and the static one typically 7% (15, many measured at room temperature, whose mean errors reached 21%), but no tested crystal had a moment on a 4d or 5d metal."}, "notes": ["Perturbation theory here doesn't take r²SCAN with spin, so the electronic permittivity is HSE06's, on the same structure.", "The indices and the reflectance, at normal incidence, hold well below the gap and above the vibrations, and the polarisability is by Clausius and Mossotti's relation. A single permittivity is a mean over directions, and the single index and the reflectance follow from the mean electronic permittivity. The principal indices are listed lowest first, and the birefringence is their spread.", "Tensors have x along a and y in the plane of a and b, and a Born tensor is that of the atom at its site's listed position, with a row for each direction of the field. An element's sites are numbered in the structure's order.", "The listed frequencies are harmonic, at Γ and transverse, with each degenerate set given once, and a negative one is imaginary. Stability away from Γ wasn't calculated.", "The values leave out spin–orbit coupling.", "The remaining notes are on the crystal's structure and ground state.", "The gap in r²SCAN+U may be too narrow, but a U on Mo or W can also open a gap in a crystal that is really a metal.", "r²SCAN+U can choose the wrong magnetic order, or give one to a crystal that really has none."], "caution": "Some of these results are doubtful; see the notes after them.", "structure": {"cell": {"a": 5.67, "c": 28.014}, "sites": [["Ba", "6c", 0, 0, 0.1271], ["Ba", "6c", 0, 0, 0.3769], ["Cr", "6c", 0, 0, 0.249], ["W", "3a", 0, 0, 0], ["Mo", "3b", 0, 0, 0.5], ["O", "18h", 0.1612, 0.8388, 0.9604], ["O", "18h", 0.1658, 0.8342, 0.2103]], "relaxed_in": "r²SCAN+U (U = 1 eV on Cr, 3 eV on W and 2.7 eV on Mo)", "starting_structure": "a calculated one from the Materials Project"}, "values": {"static_permittivity": null, "electronic_permittivity": 5.46, "ionic_permittivity": null, "refractive_index": 2.34, "principal_refractive_indices": [2.337, 2.337, 2.338], "birefringence": 0.001, "reflectance_below_the_gap": 0.161, "electronic_polarisability_Å3_per_formula_unit": 37.1, "static_permittivity_tensor": null, "electronic_permittivity_tensor": [[5.46, 0, 0], [0, 5.46, 0], [0, 0, 5.47]], "born_charges_e": [{"site": "Ba1", "mean": 2.84, "tensor": [[2.86, 0, 0], [0, 2.86, 0], [0, 0, 2.81]]}, {"site": "Ba2", "mean": 2.81, "tensor": [[2.85, 0, 0], [0, 2.85, 0], [0, 0, 2.74]]}, {"site": "Cr", "mean": 4.23, "tensor": [[4.32, 0, 0], [0, 4.32, 0], [0, 0, 4.06]]}, {"site": "W", "mean": 8.18, "tensor": [[8.11, 0, 0], [0, 8.11, 0], [0, 0, 8.32]]}, {"site": "Mo", "mean": 5.51, "tensor": [[5.5, 0, 0], [0, 5.5, 0], [0, 0, 5.54]]}, {"site": "O1", "mean": -2.81, "tensor": [[-3.3, 0.87, 1.26], [0.87, -2.3, -0.73], [1.36, -0.78, -2.83]]}, {"site": "O2", "mean": -2.77, "tensor": [[-3.34, 0.92, 1.11], [0.92, -2.28, -0.64], [1.01, -0.59, -2.68]]}], "infrared_active_frequencies_cm-1": [94, 110, 147, 153, 177, 204, 293, 308, 318, 321, 322, 329, 369, 449, 502, 523, 550, 726], "permittivity_that_each_adds": null, "other_optical_frequencies_cm-1": [-184, 123, 128, 133, 151, 173, 174, 223, 251, 262, 269, 319, 323, 419, 420, 441, 468, 583, 731, 799], "highest_polar_longitudinal_frequency_cm-1": 727}, "ground_state": {"method": "r²SCAN+U", "program": "dft", "energy_above_hull_meV_per_atom": 23, "magnetic_order": "antiferromagnetic"}, "notes_on_the_results": {"notes": ["The static permittivity is too unsure to count as a result. A vibration at Γ is imaginary, at 184i cm⁻¹, so in r²SCAN+U the crystal would distort, unless zero-point motion or heat holds it. The ions' response holds only at a minimum. Moving the atoms along the vibration at 184i cm⁻¹ would lower the space group to C2/m, or further, depending on how its components are combined. As calculated, the static permittivity would be 21.5 in the plane of a and b and 20.8 along c, with a mean of 21.3.", "The lowest optical vibration's kinetic energy is 83% O and 17% Ba, and the highest one's 100% O.", "By site, the lowest vibration's kinetic energy is 79% O2 and 14% Ba1.", "Where the gap without exact exchange is narrow or closed, as it is here, HSE06's electronic permittivity can be far off.", "The structure's symmetry forbids piezoelectricity.", "For comparison, the crystal was relaxed again and calculated wholly in PBEsol, with a U of 2.8 eV on Cr, 4.38 eV on Mo and 6.2 eV on W. Its volume there is 2.0% smaller. Its gap on the k-mesh is then 0.66 eV. That gives a mean electronic permittivity of 6.45 and no firm static one, with the lowest vibration at 72i cm⁻¹. That relaxation, and any run in PBEsol with phonons or Berry phases, count in this record's times, but not in its values."]}, "run_times": {"this_property": ["r²SCAN+U finite-difference Γ-point phonons with their ground state (40 atoms, 64 k-points, spin-polarised): 44 min on 16 vCPUs (Intel Xeon).", "r²SCAN+U single point with Berry-phase polarisation, 13 runs (40 atoms, 7×7×7 k-mesh, spin-polarised): 65 s to 9.2 min each on 16 vCPUs, summing to 58 min.", "r²SCAN+U single point with Berry-phase polarisation, 4 runs (40 atoms, 7×7×7 k-mesh, spin-polarised): 4.7 to 5.2 min each on 32 vCPUs (Intel Xeon), summing to 20 min.", "HSE06 single point (40 atoms, 16 k-points, spin-polarised): 3.8 min on 16 vCPUs (AMD EPYC).", "HSE06 DFPT permittivity and Born charges with their ground state (40 atoms, 16 k-points, spin-polarised): 49 min on 32 vCPUs (Intel Xeon).", "PBEsol+U single point, 2 runs (40 atoms, 16 k-points, spin-polarised): 28 to 29 s each on 4 vCPUs (AMD EPYC).", "PBEsol+U single point, 2 runs (40 atoms, spin-polarised): 20 s (100 k-points) and 28 s (128 k-points) on 16 vCPUs (AMD EPYC).", "PBEsol+U search for the lowest filling of the orbitals (40 atoms, 16 k-points, spin-polarised, light settings): 67 s on 16 vCPUs (AMD EPYC).", "PBEsol+U relaxation (40 atoms, 49 k-points, spin-polarised, 7 steps): 30 s on 16 vCPUs (AMD EPYC).", "PBEsol+U single point with band energies, 2 runs (40 atoms, 100 k-points, spin-polarised): 17 s (bands at 21 k-points) and 34 s (bands at 41 k-points) on 16 vCPUs (AMD EPYC).", "PBEsol+U DFPT Γ-point phonons, permittivity and Born charges with their ground state (40 atoms, 64 k-points, further k-points of its own for the field's response, spin-polarised): 36 min on 16 vCPUs (Intel Xeon).", "Together these used 75 vCPU-hours."]}}